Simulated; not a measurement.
{"formula": "Sc2Co5AlB2", "space_group": "P4/mbm", "property": "a calculation that gave no result", "of": {"calculation": "magnetocrystalline anisotropy", "settings": {"functional": "r2SCAN", "self-consistent": false}}, "method": {"name": "magnetocrystalline anisotropy, for the crystal as relaxed in r²SCAN", "program": "dft"}, "notes": ["The remaining notes are on the crystal's structure and ground state.", "r²SCAN can give a metal moments that are too large, or that the real one lacks, and can choose the wrong order."], "structure": {"cell": {"a": 8.74, "c": 2.897}, "sites": [["Sc", "4g", 0.1769, 0.6769, 0], ["Co", "2c", 0, 0.5, 0.5], ["Co", "8j", 0.0688, 0.2231, 0.5], ["Al", "2a", 0, 0, 0], ["B", "4g", 0.3795, 0.8795, 0]], "relaxed_in": "r²SCAN", "starting_structure": "a calculated one from the Alexandria database"}, "ground_state": {"method": "r²SCAN", "program": "dft", "energy_above_hull_meV_per_atom": 0, "magnetic_order": "ferrimagnetic", "kind_of_order_is_decided_in_this_method": false}, "notes_on_the_results": {"notes": ["The anisotropy is not settled, since the spins' response to spin–orbit coupling comes out unstable. An unstable response may be the method's fault, or the calculated collinear order may be no minimum."]}, "run_times": {"this_calculation": ["r²SCAN single point with force-theorem magnetic anisotropy, stopped by an error, 3 runs (20 atoms, 162 k-points, spin-polarised): 3.4 to 6.1 min each on 16 vCPUs (AMD EPYC), summing to 13 min."]}}